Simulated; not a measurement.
{"formula": "Cr", "space_group": "Pm-3n", "property": "electric field gradients and quadrupole couplings", "method": {"name": "r²SCAN", "program": "dft", "known_error": "In our tests on 74 crystals, 83 quadrupole couplings of various elements lay typically 10% from the measured ones, and within 25% four times in five, though small ones can be far off."}, "notes": ["The gradients are for atoms at rest. Vzz is the tensor's principal value of largest size. A coupling is the size of eQVzz/h, for the isotope's tabulated quadrupole moment Q (Stone, IAEA, INDC(NDS)-0833, 2021). A site's number counts its element's sites in the structure's order.", "The remaining notes are on the crystal's structure and ground state.", "A real form can lie above another if it is made at high pressure or temperature. DFT can also misrank two forms, as r²SCAN puts rutile above anatase, and hcp Co above bcc."], "caution": "The crystal's structure or ground state is in some doubt; see the notes after the results.", "structure": {"cell": {"a": 4.509}, "sites": [["Cr", "2a", 0, 0, 0], ["Cr", "6c", 0.25, 0, 0.5]], "relaxed_in": "r²SCAN", "starting_structure": "a calculated one from the Materials Project"}, "values": {"sites": {"Cr1": {"Vzz_1e21_V_per_m2": 0.0}, "Cr2": {"Vzz_1e21_V_per_m2": 1.35, "asymmetry": 0.0, "Vzz_axis": "along ⟨100⟩ (towards a neighbouring Cr)", "isotope": "53Cr", "quadrupole_coupling_size_MHz": 4.91, "highest_NQR_line_MHz": 2.45}}}, "ground_state": {"method": "r²SCAN", "program": "dft", "energy_above_hull_meV_per_atom": 355, "magnetic_order": "none"}, "notes_on_the_results": {"notes": ["By Löwdin's projections, Cr2's d orbitals hold 5.21 electrons, and dxy + dx²−y² − (dxz + dyz)/2 − dz² is −0.14, with z along the axis of Vzz. These counts move charge from anions to cations, so they compare only between sites with like neighbours, and to about 0.03 electron. A positive imbalance makes Vzz more positive, but uneven p orbitals, which aren't counted, often outweigh it.", "The remaining notes are on the crystal's structure and ground state.", "Another structure of this formula, a measured one (COD 5000220) in space group Im-3m, lies 355 meV per atom below the crystal."]}, "run_times": {"this_property": ["r²SCAN single point with electric field gradients, 2 runs (8 atoms): 11 s (2,048 k-points) and 20 s (4,394 k-points) on 4 vCPUs (AMD EPYC).", "r²SCAN single point (8 atoms, 11×11×11 k-mesh): 10 s on 4 vCPUs (AMD EPYC).", "Together these used 2.7 vCPU-minutes."]}}